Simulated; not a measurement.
{"formula": "CsTl2F7", "space_group": "Cmmm", "property": "Bader charges", "method": {"name": "r²SCAN, with Bader's analysis of the density", "program": "our DFT code", "known_error": "In our tests on over 100 crystals, our DFT code's and VASP's mean charges of an element differed by 0.01 e in the median, and by about 0.3 e at most, in perchlorates, where our DFT code's match a calculation with all the electrons."}, "notes": ["A Bader charge is not an oxidation state: in a salt it's usually smaller, and in an alloy it also counts how the atoms share the space.", "Our own script averages the atoms' charges, and gives any maximum of the density on a bond between two like atoms of a non-metal or metalloid to those atoms.", "The values leave out spin–orbit coupling.", "The remaining notes are on the crystal's structure and ground state.", "The gap of a halide in r²SCAN is typically 25 to 35% too narrow, by our tests."], "values": {"mean_charges_e": {"Cs": 0.95, "Tl": 1.99, "F": -0.7}, "mean_basin_volumes_Å3": {"Cs": 35.0, "Tl": 14.3, "F": 15.3}}, "structure": {"cell": {"a": 6.855, "b": 11.577, "c": 4.383}, "sites": [["Cs", "2a", 0, 0, 0], ["Tl", "4j", 0, 0.3088, 0.5], ["F", "2c", 0.5, 0, 0.5], ["F", "4i", 0, 0.2956, 0], ["F", "8q", 0.1891, 0.1465, 0.5]], "relaxed_in": "r²SCAN", "starting_structure": "a calculated one from the Alexandria database"}, "ground_state": {"method": "r²SCAN", "program": "our DFT code", "energy_above_hull_meV_per_atom": 0, "magnetic_order": "none"}, "run_times": {"this_property": ["Our DFT code, r²SCAN single point with Bader charges (10 atoms, 252 k-points): 21 s on 4 vCPUs (Intel Xeon)."]}}